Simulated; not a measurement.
{"formula": "BaIrPdGe2", "space_group": "I-4m2", "property": "electric field gradients and quadrupole couplings", "method": {"name": "r²SCAN", "program": "our DFT code", "known_error": "In our tests on 74 crystals, 83 quadrupole couplings of various elements lay typically 10% from the measured ones, and within 25% four times in five, though small ones can be far off."}, "notes": ["The gradients are for atoms at rest. Vzz is the tensor's principal value of largest size. A coupling is the size of eQVzz/h, for the isotope's tabulated quadrupole moment Q (Stone, IAEA, INDC(NDS)-0833, 2021). The gradients are calculated with harder PAW data than usual, which can change the gradients at elements other than Ir by about a tenth.", "Spin–orbit coupling is left out, which can move the gradients at and beside Ir. In our tests it moved some heavy elements' by next to nothing, and Bi's in Bi₂Se₃ by over half.", "The gradient at Pd is what is left of large parts that cancel. In our repeats of gradients over 0.3 × 10²¹ V/m² that passed our other checks, our DFT code's and VASP's sizes differed by over a quarter at 3 of 36 sites of Pd and 12 of 55 of Pt.", "The gradient at Ir is less sure than the known error says. In our repeats of gradients over 0.3 × 10²¹ V/m² that passed our other checks, our DFT code's and VASP's sizes differed by over a quarter at 17 of 48 sites of Ni and 12 of 44 of Ir, against 4% of all others."], "caution": "Some of these results are doubtful; see the notes after them.", "values": {"sites": {"Ba": {"Vzz_1e21_V_per_m2": -9.28, "asymmetry": 0.0, "isotope": "137Ba", "quadrupole_coupling_size_MHz": 52.9, "highest_NQR_line_MHz": 26.5}, "Pd": {"Vzz_1e21_V_per_m2": 4.29, "asymmetry": 0.0, "isotope": "105Pd", "quadrupole_coupling_size_MHz": 68.4, "highest_NQR_line_MHz": 20.5}, "Ge": {"Vzz_1e21_V_per_m2": 3.55, "asymmetry": 0.75, "isotope": "73Ge", "quadrupole_coupling_size_MHz": 16.8, "highest_NQR_line_MHz": 2.68}}}, "structure": {"cell": {"a": 4.137, "c": 12.901}, "sites": [["Ba", "2a", 0, 0, 0], ["Ir", "2c", 0, 0.5, 0.25], ["Pd", "2d", 0, 0.5, 0.75], ["Ge", "4e", 0, 0, 0.3544]], "relaxed_in": "r²SCAN", "starting_structure": "a calculated one from the Alexandria database"}, "ground_state": {"method": "r²SCAN", "program": "our DFT code", "energy_above_hull_meV_per_atom": 47, "magnetic_order": "none"}, "notes_on_the_results": {"notes": ["By Löwdin's projections, Ir's d orbitals hold 8.07 electrons, and dxy + dx²−y² − (dxz + dyz)/2 − dz² is −0.16, with z along the axis of Vzz. These counts move charge from anions to cations, so they compare only between sites with like neighbours, and to about 0.03 electron. A positive imbalance makes Vzz more positive, but uneven p orbitals, which aren't counted, often outweigh it.", "At Ba, Pd and Ge, a coarser mesh of k-points may change the gradient by up to a quarter, or by 0.04 × 10²¹ V/m² where it is small."]}, "run_times": {"this_property": ["Our DFT code, r²SCAN single point with electric field gradients (5 atoms, 4,000 k-points, 800 eV cutoff): 56 s on 16 vCPUs (AMD EPYC).", "Our DFT code, r²SCAN single point with electric field gradients (5 atoms, 1,728 k-points, 800 eV cutoff): 91 s on 4 vCPUs (Intel Xeon).", "Our DFT code, r²SCAN single point (5 atoms, 800 k-points): 22 s on 4 vCPUs (Intel Xeon).", "Together these used 22 vCPU-minutes."]}}